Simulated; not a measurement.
{"formula": "CeZn3", "space_group": "Pnma", "property": "surface energy and work function", "of": {"face": "(1 0 1)", "termination": "Zn, with Ce at 0.19 Å beneath it as cut"}, "method": {"name": "r²SCAN on a slab", "program": "dft", "known_error": "In our r²SCAN tests on four faces of Fe and Ni, work functions were 0.25 to 1.0 eV too low, and Fe's mean surface energy matched measurement; other magnets' are untested."}, "notes": ["The slab was started in the crystal's magnetic order, and no other was tried at the face.", "Its f electrons can settle in other orbitals than the crystal's, which isn't checked directly. In our tests that moved a metal's surface energy by about 0.1 J/m², and made an oxide's far too high.", "The surface stress is rough: in our test on one face of a metal, it went from 0.8 to 1.9 N/m with the mesh and the thickness.", "The moments are sizes, for each element's outermost atoms, however deep those lie. Each is within a sphere whose radius is about 0.4 of its atom's shortest bond, so a change in that bond at the face changes the value by that alone.", "The cut breaks 28.7 Ce–Zn (3.07 to 3.56 Å), 14.3 Zn–Zn (2.49 to 2.78 Å) and 3.6 Ce–Ce (3.85 Å) bonds per nm², for the two new faces together.", "The slab is bare and stoichiometric. A learned potential (PET-OMat) chose its cut and starting positions, from which r²SCAN relaxed it. A reconstruction may have been missed, and no other thickness was tried.", "The remaining notes are on the crystal's structure and ground state.", "r²SCAN leaves the 4f electron of trivalent Ce at the Fermi level, which can make an insulator a metal. A partly filled 4f shell has several states in r²SCAN, and a calculation can end in one that is up to 0.1 eV per atom above the lowest.", "r²SCAN can give a metal moments that are too large, or that the real one lacks, and can choose the wrong order."], "caution": "Some of these results are doubtful; see the notes after them.", "structure": {"cell": {"a": 6.559, "b": 4.57, "c": 10.289}, "sites": [["Ce", "4c", 0.2417, 0.25, 0.1516], ["Zn", "4c", 0.0704, 0.25, 0.8627], ["Zn", "4c", 0.2592, 0.25, 0.4531], ["Zn", "4c", 0.4498, 0.25, 0.8773]], "relaxed_in": "r²SCAN", "starting_structure": "a calculated one from the Materials Project", "slab": {"atoms": 64, "thickness_A": 11.1, "surface_cell": {"a": 9.14, "b": 12.2, "gamma": 90.0}}}, "values": {"surface_energy_J_per_m2": 1.12, "work_function_eV": 3.47, "tensile_surface_stress_averaged_over_directions_N_per_m": 0.6, "outer_atoms_move_out_from_slab_middle_A": {"Zn": -0.12}, "moment_within_spheres_of_topmost_atoms_μB": {"Ce": 1.09}, "their_moment_within_spheres_in_the_crystal_μB": {"Ce": 0.94}}, "ground_state": {"method": "r²SCAN", "program": "dft", "energy_above_hull_meV_per_atom": 6, "magnetic_order": "antiferromagnetic"}, "notes_on_the_results": {"notes": ["Those differ slightly, which adds to the error of any difference between the runs, and can by itself fail a check.", "Another cut of this face, which the learned potential puts about as low or lower, wasn't calculated to the end or failed a check."]}, "run_times": {"this_property": ["The learned potential PET-OMat, first guess at the structure, which DFT may not use (32 atoms): 10 s on 4 vCPUs (Intel Xeon).", "The learned potential PET-OMat, screening and relaxations of candidate slabs, 3 runs (at most 96 atoms): from 56 s (1 face) to 3.0 min (9 faces) on 16 vCPUs, summing to 5.0 min.", "r²SCAN relaxation in a fixed cell, with its SCF unconverged (32 atoms, 24 k-points, spin-polarised, cell with vacuum): 20 min on 16 vCPUs (Intel Xeon).", "r²SCAN relaxation in a fixed cell (32 atoms, 24 k-points, spin-polarised, cell with vacuum, 6 steps): 1.7 h on 32 vCPUs (Intel Xeon).", "r²SCAN single point, with its SCF unconverged (32 atoms, 54 k-points, spin-polarised, cell with vacuum): 74 min on 16 vCPUs (Intel Xeon).", "r²SCAN single point (32 atoms, 54 k-points, spin-polarised, cell with vacuum): 1.8 h on 32 vCPUs (Intel Xeon).", "r²SCAN single point, 6 runs (spin-polarised): from 3.1 min (32 atoms, 360 k-points) to 39 min (64 atoms, 36 k-points, cell with vacuum) on 16 vCPUs (Intel Xeon), summing to 88 min.", "r²SCAN relaxation in a fixed cell, 3 runs (64 atoms, spin-polarised, cell with vacuum): from 8.8 min (12 k-points, 6 steps) to 16 min (16 k-points, 7 steps) on 16 vCPUs (Intel Xeon), summing to 36 min.", "Together these used 174 vCPU-hours.", "These runs were for 4 cuts of its faces together."]}}